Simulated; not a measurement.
{"material": "amorphous Al₅₉Mg₄₁ oxide", "family": "silicate glasses and oxynitrides", "design": {"base": "Al", "second": "Mg", "second_percent": 41, "third": null, "third_percent": 0, "fourth": null, "fourth_percent": 0, "nitrogen": 0}, "nominal_atomic_percent": {"Al": 25.71, "Mg": 17.86, "O": 56.43}, "method": "One cell of this glass, which learned potentials quenched from the melt and DFT then relaxed. One cell's values scatter about the glass's. Springs kept the hot anions from pairing. So fast a quench leaves more disorder than a real glass has, and the composition may really crystallise or unmix. VASP then calculated the cells in r²SCAN+rVV10 at one k-point, without spin. A cell counts as relaxed if no force is over 0.15 eV/Å. A learned potential proposes how the ions follow a strain or a field, and directions in which it slides are pinned. That can leave one cell's modulus a fifth too high. The moduli are Voigt's averages, an upper bound. Neighbours are counted within 1.32 times the cation's usual distance to its three nearest anions, and their means are over the cations. The mean bond length averages each kind of bond's median. The formation energy is from the elements' crystals and molecules, whose runs had their own cutoff and k-meshes, with no correction. The electrons' responses are plain r²SCAN's. The spectrum is of independent electrons on a finer mesh, with the empty bands raised by HSE06's shift. Tauc's line is fitted where α is 30,000 to 200,000 per cm, and no gap is given where it ends well below the cells' lowest transitions. The index is at 633 nm, from ε∞ in a finite field, with that spectrum's dispersion.", "check_against_measurements": {"summary": "Against measurements on dense films and bulk glasses of oxides and oxynitrides, this method's mean error, and its root-mean-square error in a change, were: density 1% low and 5% (45 cases); Young's modulus 18% low and 21% (29 cases); index 1% high and 3% (34 cases); dielectric constant κ 3% low and 37% (76 cases); Tauc gap 13% low and 23% (31 cases, and 1 with no value). Over amorphous materials of all sorts, they were 1% high and 2% for 50 bond lengths, and 1% high and 13% for 53 coordination numbers. No formation energy or thermal conductivity was compared.", "properties": {"density": {"bar": "met", "least_change_taken_as_resolved": "12%"}, "Young's modulus": {"bar": "missed, with an error in a change of 21% (23% among films), against a bar of 11% and 64% for predicting no change", "least_change_taken_as_resolved": "26%"}, "refractive index": {"bar": "missed, with an error in a change of 4.1% among films, against a bar of 3.5% and 19% for predicting no change", "least_change_taken_as_resolved": "7%"}, "dielectric constant κ": {"bar": "missed, with an error in a change of 37% (45% among films), against a bar of 15% and 90% for predicting no change", "least_change_taken_as_resolved": "57%"}, "Tauc gap": {"bar": "missed, with an error in a change of 23%, against a bar of 9% and 39% for predicting no change", "least_change_taken_as_resolved": "26%"}, "mean bond length": {"bar": "missed, with an error in a change of 2.7% among films, against a bar of 2% and 22% for predicting no change", "least_change_taken_as_resolved": "4%"}, "mean coordination number": {"bar": "missed, with an error in a change of 13% (15% among films), against a bar of 10% and 69% for predicting no change", "least_change_taken_as_resolved": "17%"}}}, "atoms_in_the_cell": {"Al": 26, "Mg": 18, "O": 57}, "density_g_per_cm3": 3.041, "youngs_modulus_gpa": 144.909, "mean_coordination": 4.545, "mean_bond_length_angstrom": 1.905, "formation_energy_ev_per_atom": -3.127, "static_dielectric_constant": 8.989, "refractive_index": 1.667, "tauc_gap_ev": 4.917, "bulk_modulus_gpa": 110.858, "shear_modulus_gpa": 56.511, "electronic_dielectric_constant": 2.735, "hse06_gap_between_levels_at_gamma_ev": 4.821, "failures": [], "structure_from_the_learned_potential": {"cubic_cell_side_angstrom": 10.392, "positions_angstrom": {"Al": [[10.147, 0.652, 3.537], [6.377, 4.94, 7.518], [9.927, 6.068, 1.542], [0.727, 5.919, 4.381], [5.175, 8.473, 6.556], [5.074, 6.451, 4.174], [4.599, 7.928, 1.474], [9.951, 9.14, 1.242], [8.329, 0.517, 9.692], [7.982, 5.817, 5.015], [9.314, 8.553, 4.83], [4.566, 2.439, 2.67], [1.064, 1.064, 9.316], [3.71, 1.991, 7.829], [2.715, 1.105, 4.933], [2.463, 9.603, 1.058], [5.328, 5.925, 0.121], [6.655, 3.12, 4.952], [7.211, 10.316, 4.444], [7.952, 7.716, 7.444], [0.977, 4.449, 9.983], [6.37, 0.735, 1.187], [2.097, 9.203, 7.279], [1.905, 8.722, 4.135], [3.716, 4.694, 8.619], [9.733, 3.139, 4.964]], "Mg": [[9.006, 2.736, 8.116], [5.022, 9.506, 9.133], [2.844, 2.578, 0.43], [3.792, 4.14, 5.514], [2.819, 6.8, 6.646], [1.188, 3.106, 2.858], [8.842, 5.201, 9.498], [4.714, 9.81, 3.651], [7.048, 4.453, 2.242], [7.685, 8.211, 10.228], [1.247, 3.502, 7.069], [6.393, 0.564, 6.987], [7.189, 7.647, 2.634], [9.437, 2.346, 1.185], [9.598, 0.297, 6.818], [6.188, 3.011, 9.907], [2.916, 5.245, 2.151], [0.23, 7.758, 9.255]], "O": [[4.928, 1.761, 1.041], [9.633, 2.496, 3.318], [6.787, 5.933, 3.7], [3.879, 6.442, 1.008], [0.991, 10.383, 7.923], [8.526, 7.032, 8.935], [0.889, 5.646, 2.642], [2.844, 4.899, 7.116], [8.027, 0.894, 7.983], [2.178, 2.307, 8.677], [9.148, 8.668, 6.604], [6.22, 7.347, 0.766], [1.328, 1.363, 3.944], [5.172, 5.784, 8.706], [7.379, 6.215, 6.625], [9.033, 0.15, 4.832], [7.479, 4.014, 8.554], [5.676, 9.72, 5.427], [9.82, 1.604, 9.633], [2.914, 9.206, 2.771], [8.7, 4.825, 1.268], [6.941, 1.496, 5.366], [7.691, 8.55, 4.224], [3.043, 2.329, 6.176], [4.063, 9.195, 0.425], [2.418, 9.79, 5.522], [3.865, 5.256, 3.904], [1.369, 7.671, 7.67], [10.047, 2.296, 6.468], [6.459, 8.636, 7.783], [6.716, 9.984, 10.256], [4.085, 1.245, 3.874], [4.7, 3.247, 8.566], [8.989, 7.648, 1.65], [0.76, 4.26, 5.01], [8.213, 4.06, 5.048], [5.889, 4.457, 0.728], [4.739, 6.973, 5.804], [6.025, 3.188, 3.328], [0.248, 6.028, 10.329], [1.112, 8.573, 0.677], [9.679, 0.341, 1.881], [3.761, 8.651, 7.604], [9.508, 6.64, 4.682], [5.154, 7.905, 3.131], [4.773, 0.674, 8.014], [6.461, 0.064, 2.795], [7.592, 1.848, 0.472], [2.73, 4.557, 10.025], [1.901, 7.126, 4.869], [3.075, 3.287, 2.29], [0.791, 3.282, 0.899], [2.041, 0.74, 0.36], [9.251, 9.38, 9.982], [10.377, 4.165, 8.546], [5.702, 4.09, 6.096], [0.253, 9.06, 3.706]]}}, "structure_relaxed_by_dft": {"cubic_cell_side_angstrom": 10.385, "positions_angstrom": {"Al": [[10.143, 0.645, 3.535], [6.37, 4.945, 7.508], [9.919, 6.059, 1.543], [0.727, 5.914, 4.379], [5.177, 8.459, 6.572], [5.071, 6.448, 4.172], [4.597, 7.931, 1.479], [9.941, 9.132, 1.218], [8.319, 0.52, 9.68], [7.979, 5.811, 5.005], [9.31, 8.546, 4.828], [4.561, 2.436, 2.671], [1.06, 1.073, 9.312], [3.702, 1.991, 7.822], [2.71, 1.106, 4.932], [2.462, 9.594, 1.057], [5.318, 5.929, 0.118], [6.651, 3.119, 4.947], [7.208, 10.307, 4.439], [7.957, 7.7, 7.439], [0.979, 4.441, 9.976], [6.357, 0.734, 1.182], [2.101, 9.199, 7.281], [1.909, 8.715, 4.139], [3.711, 4.692, 8.612], [9.725, 3.13, 4.959]], "Mg": [[8.99, 2.74, 8.103], [5.018, 9.497, 9.131], [2.85, 2.574, 0.43], [3.785, 4.141, 5.509], [2.816, 6.79, 6.64], [1.183, 3.104, 2.851], [8.835, 5.189, 9.502], [4.713, 9.799, 3.668], [7.035, 4.455, 2.229], [7.673, 8.205, 10.2], [1.241, 3.494, 7.06], [6.378, 0.579, 6.979], [7.184, 7.651, 2.631], [9.435, 2.337, 1.18], [9.582, 0.301, 6.814], [6.181, 3.011, 9.892], [2.918, 5.24, 2.146], [0.235, 7.737, 9.24]], "O": [[4.917, 1.761, 1.039], [9.627, 2.494, 3.307], [6.781, 5.933, 3.694], [3.874, 6.447, 1.009], [0.993, 10.38, 7.918], [8.532, 7.016, 8.93], [0.889, 5.631, 2.642], [2.839, 4.892, 7.11], [8.009, 0.904, 7.973], [2.172, 2.312, 8.671], [9.144, 8.666, 6.603], [6.219, 7.345, 0.767], [1.325, 1.368, 3.945], [5.168, 5.783, 8.695], [7.375, 6.21, 6.614], [9.024, 0.158, 4.83], [7.47, 4.017, 8.547], [5.681, 9.702, 5.438], [9.808, 1.607, 9.621], [2.913, 9.196, 2.77], [8.689, 4.817, 1.268], [6.931, 1.492, 5.354], [7.688, 8.545, 4.219], [3.036, 2.332, 6.172], [4.068, 9.199, 0.432], [2.426, 9.784, 5.523], [3.861, 5.252, 3.9], [1.375, 7.664, 7.662], [10.04, 2.292, 6.466], [6.464, 8.612, 7.799], [6.714, 9.979, 10.248], [4.084, 1.241, 3.875], [4.691, 3.245, 8.562], [8.986, 7.642, 1.646], [0.759, 4.255, 5.011], [8.208, 4.054, 5.041], [5.874, 4.455, 0.721], [4.732, 6.967, 5.806], [6.02, 3.19, 3.321], [0.249, 6.019, 10.325], [1.112, 8.566, 0.665], [9.675, 0.333, 1.876], [3.764, 8.649, 7.617], [9.502, 6.636, 4.673], [5.153, 7.901, 3.134], [4.769, 0.678, 8.019], [6.452, 0.057, 2.788], [7.581, 1.848, 0.469], [2.73, 4.555, 10.021], [1.903, 7.118, 4.863], [3.07, 3.28, 2.291], [0.794, 3.269, 0.895], [2.04, 0.739, 0.359], [9.239, 9.373, 9.957], [10.366, 4.157, 8.541], [5.694, 4.085, 6.091], [0.26, 9.07, 3.729]]}}, "run_times": ["melt and quench on the learned potential PET-MAD-S 1.6 (with VASP's single points, to correct its pressure), 6 runs (101 atoms): 5,488 to 11,635 s each on 4 vCPUs (AMD EPYC).", "r²SCAN+rVV10 relaxation in VASP, 6 runs (101 atoms): 235 to 512 s each on 16 vCPUs (AMD EPYC, Intel Xeon).", "r²SCAN response to a field in VASP, 4 runs (101 atoms): 535 to 1,122 s each on 16 vCPUs (AMD EPYC).", "r²SCAN+rVV10 force constants in VASP, 4 runs (101 atoms): 511 to 988 s each on 16 vCPUs (AMD EPYC, Intel Xeon).", "r²SCAN+rVV10 elastic constants in VASP, 6 runs (101 atoms): 589 to 1,184 s each on 16 vCPUs (AMD EPYC, Intel Xeon).", "HSE06 levels in VASP, 4 runs (101 atoms): 113 to 137 s each on 16 vCPUs (AMD EPYC).", "r²SCAN optical spectrum in VASP, 4 runs (101 atoms): 352 to 427 s each on 16 vCPUs (AMD EPYC, Intel Xeon)."]}